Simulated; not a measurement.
{"material": "amorphous Ge₂₅As₁₅Te₆₀", "family": "selector and phase-change alloys", "design": {"base": "Te", "second": "As", "second_percent": 15, "third": "Ge", "third_percent": 25, "fourth": null, "fourth_percent": 0}, "nominal_atomic_percent": {"As": 15.0, "Ge": 25.0, "Te": 60.0}, "method": "One cell of this glass, which learned potentials quenched from the melt and DFT then relaxed. One cell's values scatter about the glass's. The melts were cooled under a load, which was chosen to bring six trial glasses near their measured densities. So fast a quench leaves more disorder than a real glass has, and the composition may really crystallise or unmix. VASP then calculated the cells in r²SCAN+rVV10 at one k-point, without spin. A cell counts as relaxed if no force is over 0.15 eV/Å. A learned potential proposes how the ions follow a strain or a field, and directions in which it slides are pinned. That can leave one cell's modulus a fifth too high. The moduli are Voigt's averages, an upper bound. Neighbours are counted within 0.4 Å of the sum of their covalent radii but not across four-membered rings, and their means are over the atoms. The mean bond length averages each kind of bond's median. The formation energy is from the elements' crystals and molecules, whose runs had their own cutoff and k-meshes, with no correction. The electrons' responses are plain r²SCAN's. The spectrum is of independent electrons on a finer mesh, with the empty bands raised by HSE06's shift. Tauc's line is fitted where α is 100,000 to 400,000 per cm. The index is at 1550 nm, from that spectrum alone. The index leaves out the defects' absorption, below the Tauc gap or under 0.25 eV in r²SCAN. A nearly gapless cell's index can be a fifth from the others'.", "check_against_measurements": {"summary": "Against measurements on chalcogenide films and glasses, this method's mean error, and its root-mean-square error in a change, were: density 3% low and 4% (32 cases, and 1 with no value); Young's modulus 14% low and 20% (32 cases); index 7% high and 11% (18 cases); dielectric constant κ 4% high and 24% (8 cases, and 2 with no value); Tauc gap 22% low and 29% (27 cases). Over amorphous materials of all sorts, they were 1% high and 2% for 50 bond lengths, and 1% high and 13% for 53 coordination numbers. Between like materials the Tauc gap did no better than predicting no change. There were too few cases to judge dielectric constant κ. No formation energy or thermal conductivity was compared.", "properties": {"density": {"bar": "met", "least_change_taken_as_resolved": "10%"}, "Young's modulus": {"bar": "missed, with an error in a change of 20%, against a bar of 13% and 44% for predicting no change", "least_change_taken_as_resolved": "22%"}, "refractive index": {"bar": "missed, with an error in a change of 11%, against a bar of 3.5% and 22% for predicting no change", "least_change_taken_as_resolved": "13%"}, "mean bond length": {"bar": "missed, with an error in a change of 2.7% among films, against a bar of 2% and 22% for predicting no change", "least_change_taken_as_resolved": "4%"}, "mean coordination number": {"bar": "missed, with an error in a change of 13% (15% among films), against a bar of 10% and 69% for predicting no change", "least_change_taken_as_resolved": "17%"}}, "failed": {"Tauc gap, between like materials": "an error in a change of 29%, against a bar of 9% and 24% for predicting no change"}}, "atoms_in_the_cell": {"As": 14, "Ge": 24, "Te": 58}, "density_g_per_cm3": 5.277, "youngs_modulus_gpa": 15.706, "mean_coordination": 2.667, "mean_bond_length_angstrom": 2.635, "formation_energy_ev_per_atom": 0.066, "static_dielectric_constant": 18.217, "refractive_index": 4.085, "tauc_gap_ev": 0.616, "bulk_modulus_gpa": 15.613, "shear_modulus_gpa": 5.894, "electronic_dielectric_constant": 13.156, "hse06_gap_between_levels_at_gamma_ev": 0.847, "failures": [], "structure_from_the_learned_potential": {"cubic_cell_side_angstrom": 14.685, "positions_angstrom": {"As": [[6.575, 7.479, 9.038], [8.55, 6.738, 5.207], [0.695, 8.28, 11.049], [7.625, 11.294, 9.14], [4.963, 6.729, 4.774], [5.525, 8.961, 3.74], [8.931, 9.655, 12.536], [1.921, 9.964, 4.199], [7.637, 7.815, 3.117], [13.261, 12.367, 3.309], [7.005, 13.77, 12.487], [3.568, 12.3, 14.283], [10.207, 7.668, 11.714], [12.849, 11.099, 5.4]], "Ge": [[9.194, 3.803, 11.67], [12.344, 2.036, 9.469], [2.686, 9.703, 6.543], [13.644, 13.47, 12.125], [4.481, 2.125, 5.098], [5.952, 5.804, 10.753], [1.937, 4.441, 2.179], [10.948, 10.835, 13.258], [12.648, 4.623, 14.526], [11.67, 6.647, 7.095], [7.877, 12.993, 1.338], [8.949, 7.538, 9.59], [8.064, 0.522, 4.638], [8.902, 5.949, 12.825], [0.08, 12.241, 6.47], [5.055, 2.347, 11.336], [3.069, 0.896, 1.685], [14.156, 1.208, 0.498], [0.708, 7.072, 0.104], [2.58, 4.969, 6.821], [9.768, 13.435, 4.944], [0.951, 0.455, 9.129], [10.16, 7.927, 1.676], [11.354, 11.568, 1.928]], "Te": [[6.189, 2.321, 13.759], [11.915, 14.523, 3.862], [3.279, 0.325, 7.99], [4.35, 13.321, 1.928], [8.677, 0.409, 8.396], [12.735, 8.405, 8.659], [1.77, 12.551, 4.503], [3.193, 7.844, 11.577], [14.148, 9.013, 4.556], [11.865, 2.277, 0.974], [12.198, 9.419, 0.493], [0.707, 1.086, 2.802], [9.054, 4.478, 3.877], [3.1, 6.155, 0.419], [9.613, 9.714, 8.335], [5.997, 9.632, 10.422], [5.832, 11.519, 13.233], [10.857, 7.939, 4.973], [6.425, 6.531, 13.204], [11.918, 4.052, 4.131], [12.061, 0.775, 11.868], [3.641, 9.804, 0.465], [10.4, 13.102, 14.625], [14.318, 13.332, 14.66], [8.318, 0.912, 2.111], [6.312, 5.664, 2.467], [3.767, 7.465, 7.366], [0.863, 9.699, 0.254], [5.357, 14.504, 10.573], [9.575, 5.49, 8.095], [8.931, 12.716, 10.999], [14.21, 6.445, 12.54], [4.514, 2.896, 2.583], [9.1, 11.371, 3.415], [7.175, 3.557, 9.93], [10.04, 5.46, 0.424], [11.644, 4.21, 10.994], [2.978, 1.266, 13.779], [0.265, 2.878, 9.627], [1.339, 13.531, 11.104], [8.977, 2.267, 6.34], [5.202, 4.04, 6.648], [0.323, 6.805, 8.889], [10.277, 13.015, 7.456], [13.805, 14.456, 7.406], [8.217, 9.179, 0.349], [2.039, 1.549, 5.789], [8.862, 1.772, 13.206], [6.68, 9.953, 5.878], [12.699, 11.14, 11.373], [5.655, 14.477, 5.309], [3.423, 5.162, 10.78], [13.868, 5.98, 1.942], [4.614, 11.416, 6.923], [1.176, 10.825, 8.335], [2.386, 6.149, 4.297], [13.142, 4.567, 6.575], [0.705, 2.812, 13.573]]}}, "structure_relaxed_by_dft": {"cubic_cell_side_angstrom": 14.748, "positions_angstrom": {"As": [[6.639, 7.481, 9.08], [8.558, 6.733, 5.288], [0.753, 8.341, 11.212], [7.634, 11.314, 9.221], [5.009, 6.808, 4.855], [5.577, 9.066, 3.91], [8.98, 9.68, 12.571], [2.007, 10.109, 4.273], [7.65, 7.885, 3.197], [13.27, 12.43, 3.336], [6.964, 13.871, 12.429], [3.563, 12.351, 14.379], [10.326, 7.715, 11.803], [12.873, 11.133, 5.423]], "Ge": [[9.285, 3.841, 11.705], [12.355, 2.025, 9.498], [2.718, 9.841, 6.645], [13.758, 13.422, 12.124], [4.554, 2.253, 5.112], [6.005, 5.815, 10.801], [1.985, 4.44, 2.315], [11.041, 10.846, 13.294], [12.639, 4.721, 14.605], [11.756, 6.582, 7.177], [7.947, 13.008, 1.23], [9.009, 7.598, 9.691], [8.062, 0.541, 4.616], [9.0, 5.984, 12.882], [0.006, 12.324, 6.528], [5.062, 2.347, 11.252], [3.119, 0.915, 1.685], [14.171, 1.226, 0.418], [0.735, 7.008, 0.123], [2.695, 5.06, 7.002], [9.758, 13.491, 4.925], [0.921, 0.506, 9.123], [10.107, 7.991, 1.674], [11.399, 11.545, 1.957]], "Te": [[6.121, 2.264, 13.727], [11.874, 14.581, 3.774], [3.246, 0.404, 7.979], [4.381, 13.383, 1.953], [8.708, 0.324, 8.378], [12.855, 8.418, 8.642], [1.745, 12.664, 4.591], [3.225, 7.805, 11.742], [14.281, 9.168, 4.45], [11.893, 2.326, 0.87], [12.215, 9.404, 0.498], [0.704, 1.116, 2.723], [9.022, 4.461, 3.926], [3.141, 6.071, 0.469], [9.663, 9.785, 8.439], [5.993, 9.616, 10.471], [5.798, 11.616, 13.191], [10.884, 7.888, 5.082], [6.496, 6.418, 13.289], [11.846, 4.199, 4.117], [12.044, 0.534, 11.805], [3.699, 9.817, 0.415], [10.56, 13.119, 14.73], [14.417, 13.398, 14.683], [8.264, 0.894, 2.066], [6.272, 5.811, 2.445], [3.865, 7.611, 7.397], [0.918, 9.652, 0.225], [5.427, 14.568, 10.412], [9.613, 5.53, 8.217], [8.934, 12.733, 11.065], [14.219, 6.475, 12.618], [4.555, 2.966, 2.556], [9.093, 11.411, 3.376], [7.207, 3.578, 9.986], [10.004, 5.487, 0.483], [11.767, 4.166, 11.087], [2.974, 1.206, 13.82], [0.203, 2.94, 9.573], [1.392, 13.689, 11.139], [8.976, 2.247, 6.375], [5.321, 4.05, 6.799], [0.417, 6.903, 9.012], [10.41, 13.067, 7.402], [13.822, 14.583, 7.411], [8.19, 9.23, 0.286], [2.077, 1.742, 5.791], [8.844, 1.833, 13.251], [6.737, 9.926, 6.103], [12.861, 11.036, 11.426], [5.648, 14.615, 5.31], [3.469, 5.128, 10.823], [13.936, 5.976, 1.984], [4.689, 11.566, 6.931], [1.059, 10.873, 8.393], [2.438, 6.182, 4.417], [13.085, 4.397, 6.616], [0.743, 2.81, 13.594]]}}, "run_times": ["melt and quench on a learned NEP in LAMMPS, and an anneal on PET-MAD-S 1.6, 6 runs (96 to 104 atoms): 711 to 915 s each on 4 vCPUs (AMD EPYC, Intel Xeon).", "r²SCAN+rVV10 relaxation in VASP, 6 runs (96 to 104 atoms): 555 to 1,288 s each on 16 vCPUs (AMD EPYC, Intel Xeon).", "r²SCAN response to a field in VASP, 4 runs (96 to 104 atoms): 2,801 to 4,107 s each on 16 vCPUs (AMD EPYC, Intel Xeon).", "r²SCAN+rVV10 force constants in VASP, 4 runs (96 to 104 atoms): 519 to 1,252 s each on 16 vCPUs (AMD EPYC, Intel Xeon).", "r²SCAN+rVV10 elastic constants in VASP, 6 runs (96 to 104 atoms): 765 to 1,900 s each on 16 vCPUs (AMD EPYC, Intel Xeon).", "HSE06 levels in VASP, 4 runs (96 to 104 atoms): 162 to 324 s each on 16 vCPUs (AMD EPYC, Intel Xeon).", "r²SCAN optical spectrum in VASP, 4 runs (96 to 104 atoms): 582 to 774 s each on 16 vCPUs (AMD EPYC)."]}